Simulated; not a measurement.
{"formula": "Ta10TeSe3", "space_group": "P4mm", "property": "plasma frequency and Fermi velocity", "method": {"name": "r²SCAN+rVV10", "program": "The DFT code and BoltzTraP2 26.3.1", "known_error": "In our tests on 28 metals, its plasma frequencies missed the measured ones by 13% in the median and were mostly too high, most of all in the magnets Fe and FeSn, at 1.7 and 2.6 times the measured."}, "notes": ["BoltzTraP2 interpolated the bands from 525 irreducible k-points. The sums over the Fermi surface are at 300 K, without spin–orbit coupling. The plasma frequency is Drude's, unscreened. All electrons are taken to have one mean free path λ, which isn't calculated. Correlations that make electrons heavier are left out."], "values": {"plasma_frequency_eV": 3.33, "rms_fermi_velocity_1e5_m_per_s": 3.65, "resistivity_times_mean_free_path_1e-16_ohm_m2": 17.4, "lowest_plasma_frequency_eV": 1.34, "highest_plasma_frequency_eV": 3.97, "resistivity_times_mean_free_path_along_best_axis_1e-16_ohm_m2": 12.4, "resistivity_times_mean_free_path_along_worst_axis_1e-16_ohm_m2": 99.8}, "structure": {"cell": {"a": 3.372, "c": 23.796}, "sites": [["Ta", "1a", 0, 0, 0], ["Ta", "1a", 0, 0, 0.134], ["Ta", "1a", 0, 0, 0.4212], ["Ta", "1a", 0, 0, 0.556], ["Ta", "1a", 0, 0, 0.6906], ["Ta", "1b", 0.5, 0.5, 0.0676], ["Ta", "1b", 0.5, 0.5, 0.2021], ["Ta", "1b", 0.5, 0.5, 0.4892], ["Ta", "1b", 0.5, 0.5, 0.6227], ["Ta", "1b", 0.5, 0.5, 0.9352], ["Te", "1a", 0, 0, 0.8694], ["Se", "1a", 0, 0, 0.2533], ["Se", "1b", 0.5, 0.5, 0.3699], ["Se", "1b", 0.5, 0.5, 0.7422]], "relaxed_in": "r²SCAN+rVV10", "starting_structure": "a calculated one, made by putting other elements into a structure from the Materials Project or the Crystallography Open Database and relaxing it with the learned potential PET-OMat"}, "ground_state": {"method": "r²SCAN+rVV10", "program": "dft", "energy_above_hull_meV_per_atom": 10, "magnetic_order": "none"}, "notes_on_the_results": {"notes": ["The plasma frequency is 3.97 eV in the ab plane and 1.34 along c, with a root mean square of 3.33. On their own k-mesh, these sums have 0.62 states per eV and atom at the Fermi level.", "The resistivity times λ is 12.4 × 10⁻¹⁶ Ω m² in the ab plane and 99.8 along c, with a harmonic mean of 17.4."]}, "run_times": {"this_property": ["r²SCAN+rVV10 single point with band energies, 7 runs (14 atoms, 162 k-points): from 17 s (bands at 49 k-points) to 71 s (bands at 525 k-points) on 16 vCPUs (AMD EPYC), summing to 5.0 min.", "BoltzTraP2, band interpolation and Boltzmann transport, 4 runs (14 atoms, 13 bands): from 5 s (49 irreducible k-points) to 7 s (525 irreducible k-points) on 4 vCPUs, summing to 22 s.", "Together these used 81 vCPU-minutes."]}}